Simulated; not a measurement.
{"formula": "NiPd14Ag", "space_group": "Amm2", "property": "relaxed structure and formation energy", "method": {"name": "r²SCAN", "program": "dft", "known_error": "On magnetic metals in our tests, it missed measured formation enthalpies by 0.08 eV per atom and volumes by 2% on average. Its competing phases and elements may have used any of our builds. Put on one zero, their energies agreed within 0.13 meV per atom in nine of ten, but about one magnetic run in fifty ended in another state."}, "notes": ["A learned potential took the relaxation's first steps, and DFT finished it. No distortion of lower symmetry was looked for, except any that an order of spins or orbitals brings, so the crystal may be unstable against one.", "The hull is built from a list of measured and predicted phases of these elements, in the same method. Most of those were relaxed by a learned potential and then loosely by DFT, which in a few left the potential's cell as it was.", "In our tests the cohesive energies of 22 transition metals missed by 0.4 eV per atom on average, and a compound carries its elements' errors in proportion.", "The states at the Fermi level are averaged over about 0.1 eV.", "A label such as Pd1 counts that element's sites, in the structure's order.", "The formation energy is relative to ferromagnetic fcc Ni, fcc Pd (ferromagnetic in r²SCAN, unlike the real metal; the moments lower that metal by about 10 meV per Pd atom) and fcc Ag.", "Our list of phases has no other structure of this formula, so none was compared.", "r²SCAN can give a metal moments that are too large, or that the real one lacks, and can choose the wrong order."], "structure": {"cell": {"a": 9.078, "b": 5.512, "c": 9.544}, "sites": [["Ni", "2a", 0, 0, 0], ["Pd", "2b", 0.5, 0, 0.1732], ["Pd", "2b", 0.5, 0, 0.6735], ["Pd", "4c", 0.2457, 0, 0.8407], ["Pd", "4c", 0.2516, 0, 0.3392], ["Pd", "4d", 0, 0.2496, 0.255], ["Pd", "4e", 0.5, 0.2492, 0.9237], ["Pd", "8f", 0.2474, 0.2471, 0.0893], ["Ag", "2a", 0, 0, 0.5044]], "relaxed_in": "r²SCAN", "before_relaxation": {"source": "a calculated one from the Alexandria database", "space_group": "Amm2", "cell": {"a": 9.178, "b": 5.564, "c": 9.649}, "sites": [["Ni", "2a", 0, 0, 0], ["Pd", "2b", 0.5, 0, 0.168], ["Pd", "2b", 0.5, 0, 0.6687], ["Pd", "4c", 0.2449, 0, 0.836], ["Pd", "4c", 0.2518, 0, 0.3339], ["Pd", "4d", 0, 0.249, 0.2498], ["Pd", "4e", 0.5, 0.2493, 0.9185], ["Pd", "8f", 0.2473, 0.2471, 0.084], ["Ag", "2a", 0, 0, 0.4992]]}}, "values": {"formation_energy_eV_per_atom": 0.018, "energy_above_hull_meV_per_atom": 33, "cohesive_energy_eV_per_atom": 4.04, "band_gap_eV": 0.0, "states_at_fermi_level_per_eV_per_atom": 1.03, "unenhanced_sommerfeld_coefficient_mJ_per_K2_per_mol_of_atoms": 2.42, "density_g_per_cm3": 11.52, "volume_Å3_per_atom": 14.92, "magnetic_order": "ferromagnetic", "kind_of_order_is_decided_in_this_method": true, "net_moment_μB_per_formula_unit": 6.15, "dimensions_of_bonding": 3, "is_polar": true, "nearest_neighbours_Å": {"Ni–Pd": 2.7, "Pd–Pd": 2.72, "Pd–Ag": 2.75}, "neighbours": {"Ni": "10 Pd at 2.70 to 2.80 Å and 2 Ag at 2.76 Å [anticuboctahedron]", "Pd1, Pd2 and Pd6": "12 Pd at 2.75 to 2.81 Å [anticuboctahedron]", "Pd3": "1 Ni at 2.70 Å and 11 Pd at 2.74 to 2.81 Å [cuboctahedron]", "Pd4": "11 Pd at 2.75 to 2.78 Å and 1 Ag at 2.78 Å [cuboctahedron]", "Pd5": "2 Ni at 2.72 and 2.80 Å, 8 Pd (5 at 2.75, 1 at 2.76 and 2 at 2.78 Å) and 2 Ag at 2.75 and 2.76 Å [anticuboctahedron]", "Pd7": "10 Pd at 2.72 to 2.80 Å, 1 Ni at 2.76 Å and 1 Ag at 2.76 Å [cuboctahedron]", "Ag": "10 Pd (2 at 2.75, 6 at 2.76 and 2 at 2.78 Å) and 2 Ni at 2.76 Å [anticuboctahedron]"}, "lowest_mixture_of_other_formulas": [{"formula": "Pd", "share_of_atoms": 0.625}, {"formula": "NiPd3", "space_group": "P4/mmm", "share_of_atoms": 0.25, "formation_energy_eV_per_atom": -0.023, "structure_is_by_analogy": true}, {"formula": "PdAg", "space_group": "R-3m", "share_of_atoms": 0.125, "formation_energy_eV_per_atom": -0.076, "structure_is_from": "the Materials Project"}], "energy_above_that_mixture_meV_per_atom": 33}, "run_times": {"relaxation_and_ground_state": ["The learned potential PET-OMat, first guess at the structure, which DFT may not use (16 atoms): 9 s on 4 vCPUs (AMD EPYC).", "r²SCAN single point, 2 runs (16 atoms): 42 s (144 k-points, light settings) and 76 s (48 k-points, spin-polarised) on 4 vCPUs (Intel Xeon).", "r²SCAN single point, 11 runs (spin-polarised): from 39 s (16 atoms, 144 k-points, light settings) to 5.5 min (64 atoms, 32 k-points, light settings) on 16 vCPUs (Intel Xeon), summing to 27 min.", "r²SCAN relaxation, 2 runs (spin-polarised): 63 s (16 atoms, 180 k-points, 5 steps) and 5.1 min (32 atoms, 80 k-points, 4 steps) on 16 vCPUs (Intel Xeon).", "r²SCAN single point with band energies (16 atoms, 1,008 k-points, bands at 188 k-points, spin-polarised): 5.7 min on 16 vCPUs (Intel Xeon).", "Together these used 10 vCPU-hours."]}}